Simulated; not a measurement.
{"what": "Modifying a surface, as before an etch: added HF, on a rearranged form of fluorinated wurtzite ZnO(10-10), with F", "coverage": "6 HF molecules in the cell, which is 4.5 per nm², or 3/4 for each (1×1) cell of the unreconstructed face", "series": "The coverage changes, through 1, 2, 4, 6 and 8 in the cell.", "method": "Plane-wave PAW DFT in our DFT code, with a smooth cutoff centred on 570 eV, a Γ-centred 2×2 mesh, a dipole correction, and Gaussian smearing of 0.02 eV, extrapolated to zero. Slabs and gases were relaxed in r²SCAN+rVV10. RPBE, rev-vdW-DF2 and HSE06 are single points on the r²SCAN+rVV10 structures and lattice, and of those only rev-vdW-DF2 has dispersion. The cell keeps the untreated lattice, so a modified layer can be strained. Energies have no zero-point, thermal or spin–orbit terms, and none is a barrier. Each slab's energy had a search for lower electronic states, spin-polarised ones included (a lighter one in HSE06). Each gas is the lowest of a few shapes, in each functional's own lowest spin, which needn't be the measured ground state.", "starting_surface": "Zn₆₄F₃₂O₄₈, over 134.1 Å². The slab was cut from the bulk crystal, with 4 bilayers, of which the lowest 2 are held. Some of the top layer's O were each exchanged for two F, at places that were sought with the learned potential PET-MAD and ranked in r²SCAN+rVV10. That layer is an oxyfluoride, with about a quarter of the F below the surface. Its back has the same ending, which is held too. All that, and any count in its name, describes the surface as it was first made. A further search with nothing added, on learned potentials and then in DFT, found a rearranged form, which is the start here. Its energy against the first, in eV a cell, is -1.62 in r²SCAN+rVV10, -2.11 in RPBE and -1.62 in rev-vdW-DF2. Back bonds broken: 16 Zn–F and 8 Zn–O. New ones: 8 Zn–F and 12 Zn–O. Atoms other than H, N, O, S and halogens that lie over 1.2 Å from the first places that they best match: 4 Zn (up to 3.6 Å; 2 lifted, by up to 1.5). Its top, from which heights count, lies 0.9 Å above the first form's. A real surface needn't have this form.", "search": "Basin hopping with short anneals, on the learned potentials PET-MAD-XS and PET-MAD-S (1.6), which have no spin, tried 12,180 structures, with the added atoms on the surface, in its bonds and beneath it. From the lowest, 200 more were tried on another learned potential. The lowest from a search that began on the surface as it was first made was a start and a candidate too. The lowest structures at a neighbouring coverage (after a further search) were also tried here, first on a learned potential. The surface's own atoms could move, but none was added or lost. A structure didn't count if a molecule had come off (but for a hydride that hydrogen bonds hold), if two like added atoms had bonded, if one lay among the held atoms, or if it stood over 6 Å above the starting top. DFT calculated 21 of them and relaxed 14, with PET-MAD-S choosing the optimiser's steps. The lowest in this cell needn't be the real surface's form, nor one that it can reach.", "known_errors": "This surface's values haven't been checked against measurements. On elemental metals, r²SCAN+rVV10 overbound 14 measured adatoms by a mean 12% of their bonds (0.41 eV), and RPBE erred by 5%. Against nine measured enthalpies of reactions among main-group gases, the bare electronic energies were off by a mean 2% (0.16 eV) in r²SCAN+rVV10, 8% in RPBE, 5% in rev-vdW-DF2 and 2% in HSE06. Against four of tungsten's fluorides, which also lack spin–orbit coupling, r²SCAN+rVV10 overbound by a mean 7% (0.9 eV). Removal energies haven't been checked against measurements, and aren't etch rates. They can jump by several eV between coverages, with how well the hole heals. Of about 1,600 whose remaining atoms another calculation also reached, a fifth were over 10% lower with the rest in its lowest known form. RPBE's removal energies can be far below the others'. In one test each on Si, TiN and HfO₂, relaxing the slabs in RPBE at its own volume raised them by 1, 5 and 19% (up to 0.65 eV), which closed under a fifth of that difference. A second search, twice as hard and from another seed, ended over 0.05 eV a cell above or below the first in 3 of 78 plain overlayers, and in 33 of 76 rebuilt layers. Those 33 differed by a median 3% of the mean reaction energy (0.04 eV), and four by over 10%. On the same structures and one k-point, VASP differed from our DFT code by a mean 0.7% in both 173 reaction energies (0.01 eV) and 100 removal energies (0.03 eV). Lower structures can still have been missed. A rebuilt layer's shift of levels depends on the structure that its search ended in, which all the methods share. In 76 such layers a second search moved it by a mean 22% (0.24 eV) in r²SCAN+rVV10, and by up to 2 eV, with a change of sign. It moved 78 plain overlayers' shifts by a mean 4%, and seven of those by 0.05 to 0.5 eV.", "lowest_structure_in_r²SCAN+rVV10": "Back bonds broken in the cell: 22 (8 of them to the starting surface's bridging OH, NHₓ or F). Added atoms that lie beneath a neighbour, other than H on N, O or a halogen: 2. Atoms other than H, N, O, S and halogens that lie over 1.2 Å from the starting places that they best match: 7 Zn (up to 3.7 Å; 3 lifted by over 1.5 Å, and at most 1.8). Still whole: 0 of the 6 HF. New bonds among the surface's own atoms: 18 Zn–F and 6 Zn–O. These changes count from the rearranged start. Of the back bonds of the surface as it was first made it breaks fewer (11), so some may only undo that rearrangement.", "reaction_energies_eV (negative is downhill)": [{"reaction": "HF(g) → HF(surface, split or whole)", "mean_from_the_starting_surface": {"r²SCAN+rVV10": -1.19, "RPBE": -0.18, "rev-vdW-DF2": -0.82, "HSE06": -0.66}, "methods_on_its_sign": "they agree", "mean_from_4_to_6_in_the_cell": {"r²SCAN+rVV10": -1.48, "RPBE": -0.68, "rev-vdW-DF2": -1.19, "HSE06": -1.14}}], "taking_off_an_atom": {"about": "The energy to take one atom of the surface into the gas, alone or with ligands from within 5 Å. PET-MAD-S ranked up to 12 unlike atoms that have enough within that reach, mostly with only their own and the nearest others, and DFT relaxed what the easiest of those left behind. That had no further search, so each value is an upper bound on its reaction's energy in this cell. A lone atom was taken from a modified site. Bonds and moves are net changes, since a like atom can drop into the hole. Only these products were tried.", "from_this_surface": [{"leaves_as": "ZnF₂(g)", "its_unpaired_electrons_in_r²SCAN+rVV10": 0, "energy_eV": {"r²SCAN+rVV10": 3.39, "RPBE": 1.34, "rev-vdW-DF2": 2.57, "HSE06": 2.41}, "methods_on_the_sign": "they agree", "bonds_cut": {"Zn–F": 5, "Zn–O": 1}, "net_bonds_gained_by_the_rest": {"Zn–F": 1}, "its_ligands": "It had 2 of its 2 ligands already.", "atoms_tried": 12, "largest_move_of_the_rest_Å": 0.47}, {"leaves_as": "H₂O(g)", "its_unpaired_electrons_in_r²SCAN+rVV10": 0, "energy_eV": {"r²SCAN+rVV10": 1.93, "RPBE": 1.14, "rev-vdW-DF2": 1.7, "HSE06": 1.6}, "methods_on_the_sign": "they agree", "bonds_cut": {"Zn–O": 2, "O–H": 1}, "net_bonds_gained_by_the_rest": {"Zn–O": 1, "Zn–F": -1}, "its_ligands": "It had 1 of its 2 ligands, and took 1 from other atoms.", "atoms_tried": 2, "largest_move_of_the_rest_Å": 1.75}]}, "the_modified_layer": {"about": "All in r²SCAN+rVV10, as means over each group. For the surface's own atoms, two numbers are the values before and after the modification. Bonds are judged by distance. A back bond joins two of the starting surface's atoms, other than H and terminal groups, and counts as broken once it's 25% longer or another atom has gone into it. ICOHP (more negative for a stronger covalent bond, and not a bond energy) and the bond order ICOBI come from our DFT code's own, still provisional projection, and compare only between bonds of the same elements. Bader's charges are left out where their basins are in doubt. Löwdin's depend on the projection, and show only trends. The starting surface already has atoms like the added ones, so which count as added, here and in the structure, goes only by matching their places, and differs from the net change. That also counts any contact that has only slipped across our limit for a bond, with hardly a move.", "added_atoms": [{"atoms": "2 F, bonded to 3 Zn, with at least one of those over 0.6 Å above it", "height_over_those_Å": -0.35, "Bader_charge_e": -0.8, "Löwdin_charge_e": -0.74, "F–Zn": {"length_Å": 2.2, "range_Å": [1.98, 2.39], "ICOHP_eV": -0.94, "ICOBI": 0.11}}, {"atoms": "2 F, bonded to 2 Zn", "height_over_those_Å": 0.69, "Bader_charge_e": -0.76, "Löwdin_charge_e": -0.72, "F–Zn": {"length_Å": 1.937, "range_Å": [1.91, 1.98], "ICOHP_eV": -1.64, "ICOBI": 0.18}}, {"atoms": "2 F, bonded to 3 Zn", "height_over_those_Å": 0.71, "Bader_charge_e": -0.76, "Löwdin_charge_e": -0.71, "F–Zn": {"length_Å": 2.057, "range_Å": [1.98, 2.16], "ICOHP_eV": -1.2, "ICOBI": 0.13}}, {"atoms": "6 H, bonded to 1 O", "height_over_those_Å": 0.5, "Bader_charge_e": 0.63, "Löwdin_charge_e": 0.4, "H–O": {"length_Å": 0.979, "range_Å": [0.96, 1.01], "ICOHP_eV": -9.37, "ICOBI": 0.74}}], "net_change_in_the_count_of_F_atoms, by_their_bonds_to_atoms_other_than_H": {"F with 2": -8, "F with 3": 14}, "lowest_and_highest_added_atom_over_the_starting_top_Å": [-4.75, -0.43], "mean_distance_to_the_nearest_like_added_atom_Å": {"H": 4.64, "F": 3.2}, "the_surface's_atoms": [{"atoms": "4 O, bonded to 1 H of the added atoms", "rise_Å": -0.19, "Bader_charge_e": [-1.28, -1.27], "change_of_Löwdin_charge_e": 0.25, "back_bonds_an_atom": {"before": 4.0, "kept": 3.0, "broken": 1.0}, "kept_back_bonds": {"to": "Zn", "length_Å": [1.963, 1.999], "ICOHP_eV": [-2.06, -1.75], "ICOBI": [0.259, 0.214]}}, {"atoms": "2 lifted O, bonded to 1 H of the added atoms", "rise_Å": 2.41, "Bader_charge_e": [-1.28, -1.23], "change_of_Löwdin_charge_e": 0.27, "back_bonds_an_atom": {"before": 4.0, "kept": 1.5, "broken": 2.5, "new": {"Zn": 1.0}}, "kept_back_bonds": {"to": "Zn", "length_Å": [1.966, 1.936], "ICOHP_eV": [-1.99, -2.14], "ICOBI": [0.252, 0.268]}}, {"atoms": "6 Zn, bonded to 1 F of the added atoms", "rise_Å": -0.14, "Bader_charge_e": [1.34, 1.39], "change_of_Löwdin_charge_e": 0.01, "back_bonds_an_atom": {"before": 4.0, "kept": 2.8, "broken": 1.2, "new": {"F": 0.8, "O": 0.2}}, "kept_back_bonds": {"to": "F, O", "length_Å": [1.954, 2.002], "ICOHP_eV": [-1.97, -1.8], "ICOBI": [0.241, 0.225]}}, {"atoms": "1 lifted Zn, bonded to 1 F of the added atoms", "rise_Å": 1.63, "Bader_charge_e": [1.34, 1.47], "change_of_Löwdin_charge_e": 0.06, "back_bonds_an_atom": {"before": 4.0, "kept": 1.0, "broken": 3.0, "new": {"F": 3.0}}, "kept_back_bonds": {"to": "O", "length_Å": [1.934, 1.982], "ICOHP_eV": [-2.19, -1.69], "ICOBI": [0.274, 0.211]}}, {"atoms": "2 Zn, bonded to 2 F of the added atoms", "rise_Å": 0.3, "Bader_charge_e": [1.33, 1.42], "change_of_Löwdin_charge_e": 0.03, "back_bonds_an_atom": {"before": 4.0, "kept": 3.0, "broken": 1.0}, "kept_back_bonds": {"to": "F, O", "length_Å": [1.952, 1.969], "ICOHP_eV": [-1.93, -1.84], "ICOBI": [0.238, 0.227]}}, {"atoms": "1 lifted Zn, bonded to 2 F of the added atoms", "rise_Å": 1.64, "Bader_charge_e": [1.39, 1.48], "change_of_Löwdin_charge_e": 0.02, "back_bonds_an_atom": {"before": 4.0, "kept": 3.0, "broken": 1.0, "new": {"F": 1.0}}, "kept_back_bonds": {"to": "F, O", "length_Å": [1.927, 2.076], "ICOHP_eV": [-1.82, -1.21], "ICOBI": [0.208, 0.135]}}, {"atoms": "1 Zn, bonded to 3 F of the added atoms", "rise_Å": 0.27, "Bader_charge_e": [1.33, 1.44], "change_of_Löwdin_charge_e": 0.06, "back_bonds_an_atom": {"before": 4.0, "kept": 2.0, "broken": 2.0}, "kept_back_bonds": {"to": "F, O", "length_Å": [1.935, 1.927], "ICOHP_eV": [-1.92, -1.91], "ICOBI": [0.232, 0.239]}}], "broken_back_bonds_in_the_cell": 22}, "levels_eV": {"about": "The edges are the highest filled and lowest empty levels on the mesh, from the vacuum over the top face. The whole slab's are often states of its untreated back, so the upper half's take only levels with a third or more of their weight above about the starting slab's middle, and can jump by 1 eV or more as a level crosses that share. They are a thin slab's, which may be surface states, and aren't the bulk's ionisation energy or electron affinity.", "edges": {"r²SCAN+rVV10": {"before": {"whole_slab": [-7.62, -5.79], "upper_half": [-7.69, -5.79]}, "after": {"whole_slab": [-7.21, -5.33], "upper_half": [-7.33, -5.33]}}, "HSE06": {"before": {"whole_slab": [-8.55, -5.43], "upper_half": [-8.67, -5.43]}, "after": {"whole_slab": [-8.11, -4.93], "upper_half": [-8.27, -4.93]}}}, "rise_of_the_vacuum_level_over_the_held_atoms'_potential": {"r²SCAN+rVV10": -0.41, "RPBE": -0.39, "rev-vdW-DF2": -0.39, "HSE06": -0.44}}, "other_structures": {"others_that_r²SCAN+rVV10_relaxed_to_within_0.01_to_0.2_eV_a_cell": 4, "some_with_other_sites_or_bonds (which needn't be the next lowest)": [{"r²SCAN+rVV10_energy_above_this_one_eV_a_cell": 3.04, "added_atoms": "6 F bonded to 1 H and 1 Zn; 6 H bonded to 1 F. Broken bonds of the surface's own: 0."}]}, "structure": {"about": "Relaxed in r²SCAN+rVV10, in Cartesian Å, and without its 72 deepest atoms.", "cell": [[12.903, 0.0, 0.0], [0.0, 10.392, 0.0], [0.0, 0.0, 32.0]], "added": ["H 3.18 8.46 15.33", "H 11.77 0.28 14.88", "F 1.50 0.94 14.44", "F 1.61 6.13 14.27", "H 11.58 5.02 14.06", "F 6.54 3.80 13.81", "F 9.60 3.45 13.54", "F 3.20 1.78 12.05", "F 9.66 1.58 11.94", "H 3.87 4.48 11.57", "H 3.28 9.87 11.02", "H 9.68 9.99 11.00"], "others": ["O 10.97 0.77 14.66", "F 2.93 3.32 14.49", "F 4.66 6.26 14.45", "F 12.49 3.49 14.42", "F 12.72 8.63 14.40", "O 3.15 8.65 14.39", "F 8.16 0.90 14.35", "F 4.67 1.15 14.33", "F 9.55 8.14 14.24", "F 6.46 8.99 13.96", "Zn 9.61 10.10 13.86", "Zn 3.19 5.14 13.81", "Zn 3.13 0.15 13.75", "Zn 1.24 2.67 13.63", "Zn 11.25 2.25 13.48", "Zn 1.49 7.93 13.46", "Zn 4.78 7.88 13.36", "O 11.39 5.58 13.29", "Zn 7.89 2.45 13.28", "Zn 11.44 7.64 13.28", "F 8.16 5.69 13.18", "Zn 7.87 7.68 13.17", "Zn 4.85 2.63 13.14", "F 1.63 4.22 12.44", "O 4.40 4.41 12.43", "F 11.10 9.51 12.43", "F 1.75 9.71 12.39", "F 4.49 9.70 12.36", "Zn 6.20 5.23 12.34", "F 8.37 9.50 12.34", "Zn 6.43 10.28 12.33", "Zn 9.78 5.09 12.27", "O 12.75 1.92 12.24", "O 6.25 7.16 12.15", "Zn 0.16 5.42 12.14", "O 6.45 1.81 12.13", "Zn 12.84 0.02 12.10", "O 0.16 7.33 12.09", "F 3.19 7.16 12.09", "F 9.81 7.16 11.85", "O 6.50 4.53 10.44", "Zn 0.01 2.63 10.43", "O 9.69 4.53 10.42", "O 12.85 4.59 10.36", "O 6.45 9.71 10.36", "Zn 6.43 2.56 10.34", "Zn 6.42 7.75 10.32", "Zn 0.03 7.82 10.25", "O 12.88 9.77 10.24", "Zn 9.67 2.56 10.22", "Zn 3.20 2.58 10.21", "Zn 3.22 7.61 10.19", "O 3.28 4.50 10.12", "O 3.22 9.65 10.08", "O 9.69 9.78 10.05", "Zn 9.69 7.80 10.01", "Zn 8.04 5.14 9.42", "Zn 1.60 5.13 9.41", "Zn 4.94 5.13 9.37", "Zn 11.30 5.15 9.36", "O 1.55 1.98 9.36", "Zn 7.92 0.03 9.36", "Zn 4.94 10.37 9.35", "Zn 1.55 0.03 9.35", "O 11.32 2.03 9.34", "O 4.85 1.93 9.33", "O 8.04 1.98 9.33", "O 8.03 7.12 9.32", "O 4.87 7.11 9.30", "O 1.60 7.11 9.30", "O 11.33 7.12 9.30", "Zn 11.39 0.09 9.28"]}, "run_times": ["r²SCAN+rVV10 relaxation of the starting surface in our DFT code, with other functionals' single points, 2 runs (144 atoms): 1,115 to 1,361 s each on 16 vCPUs (AMD EPYC, Intel Xeon).", "r²SCAN+rVV10 relaxations of a gas in our DFT code, with other functionals' single points, 3 runs (2 to 3 atoms): 800 to 1,851 s each on 8 vCPUs (AMD EPYC, Intel Xeon).", "relaxations with the treatment undone, on the learned potential PET-MAD-S (1.6): 34 s on 16 vCPUs (Intel Xeon Platinum 8488C).", "HSE06 single points in our DFT code, from r²SCAN+rVV10's states, 2 runs (144 to 156 atoms): 53 to 142 s each on one H100.", "basin hopping on the learned potentials PET-MAD-XS and PET-MAD-S (1.6), 3 runs (156 atoms): 5,622 to 6,786 s each on 16 vCPUs (AMD EPYC, Intel Xeon).", "random changes to structures, with no calculation: 8 s on 4 vCPUs (Intel Xeon).", "relaxations with a learned potential, and not DFT, 2 runs (156 atoms): 3 to 25 s each on one shared H100.", "r²SCAN+rVV10 relaxations of a coverage's candidates in our DFT code, with other functionals' single points (156 atoms): 6,179 s on 16 vCPUs (Intel Xeon 6975P-C).", "r²SCAN+rVV10 relaxations of the surfaces that products leave behind, in our DFT code, with other functionals' single points (153 atoms): 3,245 s on 16 vCPUs (Intel Xeon 6975P-C)."]}